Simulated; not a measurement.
{"formula": "BaCd2As2", "space_group": "P-3m1", "property": "Seebeck coefficient against doping and temperature", "of": {"carriers": "holes"}, "method": {"name": "Boltzmann equation at a constant relaxation time, on HSE06's bands with spin–orbit coupling", "program": "The DFT code and BoltzTraP2 26.3.1", "known_error": "In our tests on 16 doped crystals with gaps under 1 eV in r²SCAN, it missed 66 measured coefficients by 20 μV/K in the median, and nine in ten by under 70. Our tests had bands that were fitted to HSE06's levels at fewer k-points."}, "notes": ["Each mass is that of one parabolic band with as many holes and the same conductivity or Seebeck coefficient.", "The values without an axis are for grains of all orientations side by side.", "While one sign of carrier conducts, the coefficient depends on how the relaxation time changes with energy, and not on its length. The second set of values has scattering in proportion to the density of states, which in doped crystals missed measurements by more, nearly always falling short, and sometimes had the wrong sign.", "Doping only moves the Fermi level in the static crystal's bands, which is crude at 10²¹ per cm³. Phonon drag and polarons are left out, and whether the crystal can be so doped or so heated isn't calculated."], "caution": "Some of these results are doubtful; see the notes after them.", "values": {"net_doping_per_cm3": [1e+18, 1e+19, 1e+20, 1e+21], "seebeck_coefficient_microvolt_per_K": {"300 K": [366, 203, 87, 36], "600 K": [513, 322, 159, 69], "900 K": [557, 397, 219, 98]}, "seebeck_coefficient_with_scattering_by_density_of_states_microvolt_per_K": {"300 K": [250, 93, 43, 14], "600 K": [391, 206, 81, 25], "900 K": [386, 281, 122, 35]}, "seebeck_coefficient_by_axis_microvolt_per_K": {"a": {"300 K": [354, 193, 85, 37], "600 K": [504, 314, 156, 70], "900 K": [540, 392, 216, 99]}, "c": {"300 K": [415, 237, 92, 35], "600 K": [537, 342, 167, 68], "900 K": [600, 410, 226, 97]}}, "conductivity_over_relaxation_time_1e18_per_ohm_m_s": {"300 K": [0.083, 0.73, 6.3, 48], "600 K": [0.066, 0.65, 5.9, 47], "900 K": [0.061, 0.59, 5.6, 47]}, "conductivity_over_relaxation_time_by_axis_1e18_per_ohm_m_s": {"a": {"300 K": [0.1, 0.85, 6.7, 49], "600 K": [0.073, 0.71, 6.2, 49], "900 K": [0.066, 0.63, 5.8, 48]}, "c": {"300 K": [0.05, 0.51, 5.5, 45], "600 K": [0.052, 0.53, 5.3, 45], "900 K": [0.052, 0.51, 5.0, 44]}}, "undoped_seebeck_coefficient_microvolt_per_K": {"600 K": -435, "900 K": -294}, "undoped_seebeck_coefficient_with_scattering_by_density_of_states_microvolt_per_K": {"600 K": -644, "900 K": -446}, "undoped_seebeck_coefficient_by_axis_microvolt_per_K": {"a": {"600 K": -530, "900 K": -376}, "c": {"600 K": 319, "900 K": 355}}, "undoped_conductivity_over_relaxation_time_1e18_per_ohm_m_s": {"600 K": 0.00055, "900 K": 0.021}, "undoped_conductivity_over_relaxation_time_by_axis_1e18_per_ohm_m_s": {"a": {"600 K": 0.00073, "900 K": 0.028}, "c": {"600 K": 0.00018, "900 K": 0.007}}, "undoped_carriers_of_each_sign_per_cm3": {"600 K": 2200000000000000.0, "900 K": 9.6e+16}, "fermi_level_below_the_valence_band_top_eV": {"300 K": [-0.03, 0.03, 0.15, 0.44], "600 K": [-0.15, -0.03, 0.13, 0.43], "900 K": [-0.3, -0.12, 0.08, 0.41]}, "conductivity_mass_in_electron_masses": {"300 K": [0.34, 0.38, 0.45, 0.59], "600 K": [0.43, 0.44, 0.48, 0.59], "900 K": [0.48, 0.48, 0.51, 0.61]}, "seebeck_mass_in_electron_masses": {"300 K": [0.37, 0.46, 0.66, 1.2], "600 K": [0.58, 0.61, 0.72, 1.2], "900 K": [0.72, 0.73, 0.81, 1.2]}, "highest_power_factor_over_relaxation_time_1e10_W_per_m_K2_s": {"300 K": 6.3, "600 K": 23, "900 K": 45}, "doping_at_that_power_factor_per_cm3": {"300 K": 1e+21, "600 K": 1e+21, "900 K": 1e+21}, "seebeck_coefficient_at_that_power_factor_microvolt_per_K": {"300 K": 36, "600 K": 69, "900 K": 98}, "with_a_coefficient_of_at_least_100_microvolt_per_K": {"highest_power_factor_over_relaxation_time_1e10_W_per_m_K2_s": {"300 K": 4.9, "600 K": 18, "900 K": 45}, "doping_at_that_power_factor_per_cm3": {"300 K": 7e+19, "600 K": 3e+20, "900 K": 9e+20}, "seebeck_coefficient_at_that_power_factor_microvolt_per_K": {"300 K": 102, "600 K": 100, "900 K": 101}}, "gap_of_these_bands_eV": 0.89}, "structure": {"cell": {"a": 4.521, "c": 7.688}, "sites": [["Ba", "1a", 0, 0, 0], ["Cd", "2d", "1/3", "2/3", 0.3708], ["As", "2d", "1/3", "2/3", 0.7367]], "relaxed_in": "r²SCAN+rVV10", "starting_structure": "a calculated one from the Materials Project"}, "ground_state": {"method": "r²SCAN+rVV10", "program": "dft", "energy_above_hull_meV_per_atom": 0, "magnetic_order": "none"}, "notes_on_the_results": {"notes": ["HSE06's levels were calculated at every k-point. A rough fit to them, from r²SCAN's bands, served only to choose the first of those k-points.", "The bands have a gap of 0.89 eV, against a gap of 0.67 eV in r²SCAN with spin–orbit coupling. HSE06 was made self-consistent on a thin k-mesh, which can widen a narrow gap by about 0.05 eV.", "Within 0.3 eV of their top, the valence bands have maxima at Γ (one valley) and at Γ (one valley, 0.08 eV lower).", "The sums count the calculated bands' states within 1.2 eV of the band edges, with BoltzTraP2's limit on the Fermi function's argument (fd._FD_XMAX) set to 60. For the second set, our script finds the mean squared velocity at each energy in bins of 0.005 meV, on up to eight randomly shifted k-meshes.", "BoltzTraP2 interpolated the bands from 139 k-points that symmetry leaves distinct, and misses further points near the edges by about 1 meV. As a check, the sums were repeated with those further points in the interpolation, with other random shifts. That changes the given tables of Seebeck coefficients and conductivities by 4% or less, with a coefficient's size taken as at least 86 μV/K and at most 500.", "The undoped crystal's own electrons and holes change the coefficient by 10 μV/K or more up to 10¹⁸ per cm³ at 900 K, and the second set's often at heavier doping and lower temperature too. Those values hang on the gap, and on giving electrons and holes the same relaxation time.", "The undoped values hang on the gap, and the coefficient above all on the assumption that electrons and holes have the same relaxation time. At 600 and 900 K they hold only for a perfect crystal, since a real one's defects can outnumber so few carriers. At 300 K so few carriers cross the gap that they aren't given.", "The highest power factor is sought among the dopings of 10¹⁷ to 10²¹ per cm³ that give the coefficient the carriers' own sign, and leave the Fermi level within 0.5 eV of the gap. At 300, 600 and 900 K it is still rising at one of those limits. At 300, 600 and 900 K its coefficient is under 100 μV/K in size, so the carriers' own conduction of heat would leave a poor thermoelectric.", "The remaining notes are on the crystal's structure and ground state.", "Learned potentials relaxed some other structures of this formula and put them higher, and DFT didn't calculate them, so one may still be lower.", "At its size, the gap in r²SCAN+rVV10 is typically 20 to 40% too narrow, by our tests, and can be under half the real one."]}, "run_times": {"this_property": ["r²SCAN single point, 2 runs (5 atoms): 4 s (75 k-points) and 6 s (320 k-points) on 4 vCPUs (AMD EPYC).", "r²SCAN single point with band energies, 5 runs (5 atoms, 196 k-points): from 5 s (bands at 6 k-points) to 11 s (bands at 118 k-points) on 4 vCPUs (AMD EPYC), summing to 35 s.", "r²SCAN+SOC single point with band energies, 4 runs (5 atoms, 196 k-points): from 7 s (bands at 40 k-points) to 12 s (bands at 72 k-points) on 16 vCPUs (AMD EPYC), summing to 37 s.", "r²SCAN+SOC single point with band energies (5 atoms, 196 k-points, bands at 7 k-points): 9 s on 4 vCPUs (AMD EPYC 9R45).", "Gaussian-process model of a hybrid's correction to the bands, 4 runs: 1 to 2 s each on 4 vCPUs (Intel Xeon), summing to 6 s.", "HSE06+SOC single point with band energies, 5 runs (5 atoms, 36 k-points, light settings): from 59 s (bands at 18 k-points) to 11 min (bands at 173 k-points) on 16 vCPUs, summing to 16 min.", "BoltzTraP2, band interpolation and Boltzmann transport, 2 runs (5 atoms, 6 bands): 56 s (139 irreducible k-points) and 58 s (171 irreducible k-points) on 4 vCPUs (Intel Xeon).", "BoltzTraP2, band interpolation and search for valleys (5 atoms, 6 bands, 139 irreducible k-points): 29 s on 4 vCPUs (Intel Xeon).", "Together these used 4.6 vCPU-hours."]}}